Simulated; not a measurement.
{"series": "Al(CH3)* → Al* + CH3* on NiAl(110)", "what_changes": "the layer that covers the face", "about": "These values are gathered from the members' own records, and the series may have further members that aren't given here. A pair of members is compared in the methods that have both. The methods disagree on it if two put it in opposite orders, each by more than any stated margin, and it's otherwise too close to tell if one is within that margin. Signs are counted likewise. A percentage is null where the mean size is within the margin. Agreement between methods doesn't show that they're right.", "quantities": [{"quantity": "the top above the reactants, in eV", "methods_and_checks": ["Plane-wave PAW DFT. rev-vdW-DF2 made the structures and vibrations, from starts that learned potentials proposed, and r²SCAN+rVV10, optB88-vdW and RPBE are single points on those structures. optB88-vdW is close kin to rev-vdW-DF2, so their agreement shows little. RPBE has no dispersion, so it binds large fragments too weakly, to the slab and to each other. A star marks what is adsorbed. Energies are electronic, with no zero-point energy unless they say so. PET-MAD ran with D3 dispersion. A covered cell keeps its whole layer, and no barrier to getting through that is counted. Against 15 barriers of small molecules on Ru, Rh, Ir and NiAl, derived from measurements (three are those of functionals that match molecular beams, one of them RPBE), the mean absolute error was 0.41 eV (46% of the mean size) in rev-vdW-DF2, 0.50 (55%) in r²SCAN+rVV10, 0.35 (39%) in optB88-vdW and 0.16 (18%) in RPBE. On average rev-vdW-DF2 put the 7 from the gas 0.56 eV (77%) too low, the 5 splittings on the surface 0.29 eV (31%) too low and the 3 recombinations 0.28 eV (22%) too high. In rev-vdW-DF2, 29 differences between them of over 0.2 eV (0.87 on average) were 58% off, and 86% had the right sign. So rev-vdW-DF2 missed our pass mark (0.2 eV and 25%, with differences under 50% off and 85% right in sign). RPBE met it. Trends between faces are barely tested. No measured case had a halogen, a precursor or a large ligand, or was on Mo or a silicide. That check is of clean faces. Among spectators only two values were checked, water's binding among O on Ru and CO's barrier to burning among O on Rh (with 0.44 of a layer, against the measured 0.5), and the mean absolute error was 0.18 eV (20% of the mean size) in rev-vdW-DF2, 0.33 (37%) in r²SCAN+rVV10, 0.18 (21%) in optB88-vdW and 0.27 (30%) in RPBE. These are too few for a pass."], "members": [{"member": "none", "rev-vdW-DF2": 1.47, "r²SCAN+rVV10": 1.69, "optB88-vdW": 1.47, "RPBE": 1.81}, {"member": "Al(CH3)*, 5 in the cell, or 5.3 a nm²", "rev-vdW-DF2": 1.76, "r²SCAN+rVV10": 2.13, "optB88-vdW": 1.71, "RPBE": 2.11}, {"member": "Al*, 12 in the cell, or 12.8 a nm²", "note": "Its own record lists doubts.", "rev-vdW-DF2": 0.65, "r²SCAN+rVV10": 0.69, "optB88-vdW": 0.67, "RPBE": 0.67}], "agreement": {"margin": 0.05, "all methods but RPBE": {"on_each_member's_sign": {"agree": 3, "disagree": 0}, "on_each_pair's_order": {"agree": 3, "disagree": 0}}, "all methods": {"on_each_member's_sign": {"agree": 3, "disagree": 0}, "on_each_pair's_order": {"agree": 3, "disagree": 0}}, "r²SCAN+rVV10 against rev-vdW-DF2": {"on_each_member's_sign": {"agree": 3, "disagree": 0}, "on_each_pair's_order": {"agree": 3, "disagree": 0}, "mean_difference": 0.21, "mean_absolute_difference_as_percent_of_the_mean_size": 16.2, "mean_absolute_difference_in_changes_between_members_as_percent_of_their_mean_size": 29.7}, "optB88-vdW against rev-vdW-DF2": {"on_each_member's_sign": {"agree": 3, "disagree": 0}, "on_each_pair's_order": {"agree": 3, "disagree": 0}, "mean_difference": -0.01, "mean_absolute_difference_as_percent_of_the_mean_size": 1.8, "mean_absolute_difference_in_changes_between_members_as_percent_of_their_mean_size": 6.3}, "RPBE against rev-vdW-DF2": {"on_each_member's_sign": {"agree": 3, "disagree": 0}, "on_each_pair's_order": {"agree": 3, "disagree": 0}, "mean_difference": 0.237, "mean_absolute_difference_as_percent_of_the_mean_size": 18.3, "mean_absolute_difference_in_changes_between_members_as_percent_of_their_mean_size": 29.7}}}]}